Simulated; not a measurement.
{"property": "migration barrier, by several methods", "host": "BAs", "host_structure": "zinc-blende", "defect": "interstitial Cr", "charge": 1, "unpaired_electrons": 5, "definition": "The highest point of the lowest path that was found on which the guest can travel without end in at least one direction, counted from the defect's lowest form (a form is a relaxed local minimum), at a fixed charge and spin. As for diffusion in equilibrium, the path needn't pass through that form, though a guest that starts there has to get out of it first. The guest may take a host atom's site while that atom stays beside it (within 3.3 Å for the lowest form, unless the path has a lower one, and about 4.7 Å on the way, or 0.3 Å more in the larger cell). It leaves out the energy to form the defect, and any trapping at others. That path is r²SCAN's, for travel in all three dimensions. A rough first look in r²SCAN tried the charges +3, +2, +1 and 0. This one was taken as the lowest of those over part of the gap. It needn't be the stable one at a given Fermi level.", "in_every_method": "The structures are r²SCAN's, in fixed supercells on the host's r²SCAN lattice, and the other methods' values are at those. A method shares the doubts of those that it builds on. There is no zero-point, thermal or spin–orbit term, and the two functionals have no added dispersion term. The number of unpaired electrons is held. A charged cell has a uniform background, and no correction, which would nearly cancel in a barrier.", "check_against_measurements": "Only the two functionals were set against measurements of anything like this defect. The search can miss a lower form or path, which no later method would mend, and a measured barrier can include trapping or be along a harder direction.", "methods": [{"method": "r²SCAN", "program": "dft", "how": "Plane-wave PAW DFT, on the host's r²SCAN lattice, with the supercell fixed and all atoms free. Forms were relaxed from many starts and joined by climbing-image elastic bands, in r²SCAN at 420 eV, in 64 sites with 2×2×2 k-points. The search then went on from its low forms and hops in 216 sites with one mean-value k-point. In all it took 93 relaxations and 32 bands in r²SCAN. r²SCAN's barrier is from single points on the deciding structures, at 520 eV with 2×2×2 k-points. Those runs were made earlier, and aren't among the times below.", "known_error": "It missed 10 loosely measured barriers of interstitials, most in nitrides, by 0.43 eV on average (at worst 1.15 too low).", "barrier_eV": 1.71}, {"method": "HSE06", "program": "dft", "how": "r²SCAN's value, plus the change from r²SCAN to HSE06 in self-consistent single points, in 64 sites at 520 eV with 2×2×2 k-points.", "known_error": "With its own structures it did about as well as r²SCAN on those.", "barrier_eV": 1.69}, {"method": "RPA+ on r²SCAN's orbitals", "program": "dft", "how": "r²SCAN's value, plus the change from r²SCAN to exact exchange with random-phase correlation and a local short-range correction, evaluated once on r²SCAN's orbitals. That is for the whole cell of 64 sites at 500 eV, without the cores' correlation, at the one k-point (½, ½, 0).", "known_error": "It wasn't checked on this sort of defect, and was no nearer than r²SCAN to other guests' measured barriers. Another k-point moved its change by up to 0.24 eV in a test with a small gap, and by 0.03 or less in four others.", "barrier_eV": 1.69, "each_run_with_its_scf": ["17.4 minutes on 32 vCPUs, with 23 GiB", "17.4 minutes on 32 vCPUs, with 23 GiB"]}, {"method": "RPA+ on HSE06's orbitals", "program": "dft", "how": "HSE06's value, plus the change from HSE06 to exact exchange with random-phase correlation and a local short-range correction, evaluated once on HSE06's orbitals. That is for the whole cell of 64 sites at 500 eV, without the cores' correlation, at the one k-point (½, ½, 0).", "known_error": "It wasn't checked on this sort of defect, and was no nearer than r²SCAN to other guests' measured barriers. Other k-points moved its change by up to 0.05 eV in five hops in Si and Ge.", "barrier_eV": 1.67, "each_run_with_its_scf": ["30.7 minutes on 32 vCPUs, with 28 GiB", "26.9 minutes on 32 vCPUs, with 28 GiB"]}, {"method": "CCSD(T) embedded in RPA+", "program": "dft", "how": "The value in RPA+ on HSE06's orbitals, plus the change when coupled cluster with singles, doubles and perturbative triples replaces it for a region around the defect, in the same cell and at the same k-point. It keeps about 8 to 11 virtual natural orbitals for each occupied one, with an MP2 correction for more. The rest of the crystal stays in RPA+.", "known_error": "It wasn't checked on this sort of defect, and was no nearer than r²SCAN to other guests' measured barriers. A larger region or more virtual orbitals moved it by up to 0.03 eV in five simple closed-shell hops.", "why_null": "It wasn't run, since a region of whole shells, with all the nearest neighbours of the atoms that change, would have over about 33 occupied orbitals, the limit that was set for these machines' memory.", "barrier_eV": null}], "structures": {"about": "r²SCAN's places in the smaller cell, in Å, of the atoms near the change, at the minimum and then at the saddle, where like atoms are paired by nearness. The saddle needn't lie beside the minimum, so the arrows needn't show a single hop, and an atom's periodic image may be nearer to the guest than the place that is shown.", "unit_cell_ang": [[4.784, 0.0, 0.0], [0.0, 4.784, 0.0], [0.0, 0.0, 4.784]], "supercell_ang": [[0.0, 0.0, 9.568], [9.568, 0.0, 0.0], [0.0, 9.568, 0.0]], "atoms": ["Cr 0.00 0.00 0.00 → -0.74 0.73 0.73", "B -1.24 1.25 -1.25 → -1.23 1.23 -1.30", "B -1.24 -1.25 1.25 → -1.23 -1.30 1.23", "B 1.25 1.25 1.25 → 1.30 1.23 1.24", "B 1.25 -1.25 -1.25 → 1.18 -1.18 -1.18", "As -2.49 0.00 0.00 → -2.65 -0.09 -0.09", "As 0.00 2.50 0.00 → 0.09 2.65 -0.09", "As 0.00 0.00 2.50 → 0.10 -0.09 2.65", "As 0.00 -2.50 0.00 → 0.00 -2.41 0.00", "As 0.00 0.00 -2.50 → 0.00 0.01 -2.41", "As 2.50 0.00 0.00 → 2.41 0.01 0.00", "As -2.39 2.39 2.39 → -2.36 2.36 2.36", "B -3.61 1.21 1.21 → -3.65 1.19 1.18", "B -1.21 1.21 3.61 → -1.18 1.19 3.65", "B -1.21 3.61 1.21 → -1.18 3.65 1.18"]}, "run_times": ["r²SCAN single point, in the DFT code, 2 runs (65 atoms): 30 to 39 s each on 16 vCPUs (AMD EPYC).", "HSE06 single point, in the DFT code, 2 runs (65 atoms): 185 s each on 16 vCPUs (AMD EPYC).", "RPA+ single point on r²SCAN's orbitals, in the DFT code, 2 runs (65 atoms): 1,046 s each on 32 vCPUs (AMD EPYC).", "RPA+ single point on HSE06's orbitals, in the DFT code, 2 runs (65 atoms): 1,613 to 1,845 s each on 32 vCPUs (AMD EPYC)."]}